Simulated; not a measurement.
{"formula": "Bi2AsS2", "space_group": "C2/m", "property": "effective masses", "method": {"name": "r²SCAN+rVV10 without spin–orbit coupling or phonons, as the bare bands' conductivity masses, averaged over each edge's carriers at 300 K", "program": "The DFT code and BoltzTraP2 26.3.1", "known_error": "In our tests on two lead chalcogenides, of whose gaps spin–orbit coupling takes much, masses without it were about four times the measured ones or more."}, "notes": ["A carrier's mass is the harmonic mean over directions.", "The distance to the next band is the least at one k-point, among the states within 0.1 eV of the edge.", "Coordinates of k are in the reciprocal axes of the conventional cell.", "The remaining notes are on the crystal's structure and ground state.", "Without spin–orbit coupling, the gap in r²SCAN+rVV10 of a compound of Pb, Bi or Po can be far wider than the real one, as it is in PbTe and Bi₂Te₃.", "With spin–orbit coupling a gap in r²SCAN+rVV10 is usually too narrow, so it needn't be nearer the real one than the gap without."], "caution": "Some of these results are doubtful; see the notes after them.", "values": {"electron_mass_mₑ": 0.23, "electron_masses_by_direction_mₑ": {"at 3° from a": 0.092, "along b": 0.96, "at 3° from the normal to the ab plane": 1.1}, "electron_mass_within_layers_mₑ": 1.0, "electron_density_of_states_mass_mₑ": 0.64, "effective_density_of_conduction_states_at_300_K_per_cm3": 1.3e+19, "conduction_bottom_at": "zone-boundary point k = (1, 0, −0.5)", "distance_to_the_next_conduction_band_eV": 0.09, "hole_mass_mₑ": 0.3, "hole_masses_by_direction_mₑ": {"at 9° from the normal to the bc plane": 0.18, "at 9° from c": 0.38, "along b": 0.56}, "hole_mass_within_layers_mₑ": 0.43, "hole_density_of_states_mass_mₑ": 0.32, "effective_density_of_valence_states_at_300_K_per_cm3": 4.6e+18, "valence_top_at": "zone-boundary point k = (1, 0, 0)", "distance_to_the_next_valence_band_eV": 0.35}, "structure": {"cell": {"a": 10.841, "b": 4.057, "c": 12.698, "beta": 112.95}, "sites": [["Bi", "4i", 0.087, 0, 0.3975], ["Bi", "4i", 0.2736, 0, 0.8331], ["As", "4i", 0.1152, 0, 0.0088], ["S", "4i", 0.3317, 0, 0.4211], ["S", "4i", 0.4736, 0, 0.7634]], "relaxed_in": "r²SCAN+rVV10", "starting_structure": "a calculated one, made by putting other elements into a structure from the Materials Project or the Crystallography Open Database and relaxing it with the learned potential PET-OMat"}, "ground_state": {"method": "r²SCAN+rVV10", "program": "dft", "energy_above_hull_meV_per_atom": 15, "magnetic_order": "none"}, "notes_on_the_results": {"notes": ["Spin–orbit coupling, which is left out, takes much of HSE06's gap, so the real masses may be far from these, and even several times lighter.", "HSE06 puts the conduction bottom at zone-boundary point k = (1, 0, 0), so the electrons' masses may differ from these.", "Spin–orbit coupling may invert these bands, which would make these masses false."]}, "run_times": {"this_property": ["r²SCAN+rVV10 single point with band energies, 6 runs (10 atoms, 108 k-points): from 12 s (bands at 215 k-points) to 29 s (bands at 320 k-points) on 16 vCPUs (AMD EPYC), summing to 1.9 min.", "BoltzTraP2, band interpolation and Boltzmann transport (10 atoms, 5 bands, 663 irreducible k-points): 23 s on 4 vCPUs (AMD EPYC).", "Together these used 32 vCPU-minutes."]}}